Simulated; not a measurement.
{"formula": "Te2Se", "space_group": "P6_3mc", "property": "point defect", "of": {"defect": "Se vacancy"}, "method": {"name": "r²SCAN+rVV10 supercell at one k-point, searched from several starting structures in PBEsol, corrected for its size, and set against HSE06's band edges", "program": "VASP 6.6.1, with our DFT code for the band edges and the permittivity, and pydefect 0.10.1 for the correction", "known_error": "Seven anion vacancies' levels were 0.6 eV from measured ones on average; formation energies were 0.5 eV off for Schottky and Frenkel pairs, nearly all in halides, and a like calculation of neutral oxygen vacancies was 0.8 eV off."}, "notes": ["Charges from +2 to −4 were calculated, in a supercell of 48 atoms whose images lie 10.8 Å apart. There, at one mean-value k-point, away from Γ, VASP relaxed 23 defect structures with PBEsol, and then, with r²SCAN+rVV10, the best at each charge that the defect held. A relaxation stops, often at its first step in the second functional, once it is predicted to gain under 4 meV more in the first or 8 meV in the second, and that gain is counted. One that runs out of steps may have up to 50 meV left. The size correction (after Kumagai and Oba) uses a static permittivity of 18 to 194 by axis.", "Each charge's spin was chosen at a k-point that splits degenerate levels, and in PBEsol unless another came close there, so a higher one may be the true one.", "The remaining notes are on the crystal's structure and ground state.", "Without spin–orbit coupling, a narrow gap in r²SCAN+rVV10 of a compound of Sb, Te, Hg or Tl can be too wide as well as too narrow.", "With spin–orbit coupling a gap in r²SCAN+rVV10 is usually too narrow, so it needn't be nearer the real one than the gap without."], "caution": "Some of these results are doubtful; see the notes after them.", "values": {"host_band_gap_eV": 0.8, "stable_charges": [2, 0], "further_charges_may_be_stable": true, "transition_levels": [{"charges": "+2/0", "above_valence_band_eV": 0.6, "below_conduction_band_eV": 0.21}], "formation_energy_with_fermi_level_at_valence_band_top_eV": {"+2": -0.26, "+1": 0.36, "0": 0.93}, "formation_energy_with_fermi_level_in_mid_gap_eV": 0.54, "growth_for_these_energies": {"favours_the_defect": "most", "chemical_potentials_from_elements_at_0_K_eV": {"Se": -0.03}, "in_equilibrium_with": ["the phases into which the crystal would decompose, in its place", "elemental Te", "solid TeSe from the Materials Project"]}, "capture_of_a_carrier": {"charge_before": 0, "captures": "hole", "zero_phonon_line_eV": 0.57, "relaxation_energy_eV": 0.23, "mean_phonon_energy_meV": 11, "huang_rhys_factor": 20.9, "classical_barrier_to_nonradiative_capture_eV": 0.13, "emission_peak_if_radiative_eV": 0.35, "emission_width_at_300_K_eV": 0.26}}, "structure": {"cell": {"a": 4.07, "c": 12.738}, "sites": [["Te", "2a", 0, 0, 0], ["Te", "2b", "1/3", "2/3", 0.1472], ["Se", "2b", "1/3", "2/3", 0.7738]], "relaxed_in": "r²SCAN+rVV10", "starting_structure": "a calculated one from the Open Quantum Materials Database"}, "ground_state": {"method": "r²SCAN+rVV10", "program": "our DFT code", "energy_above_hull_meV_per_atom": 56, "magnetic_order": "none"}, "notes_on_the_results": {"notes": ["Aligned by the mean electrostatic potential, HSE06's valence-band top lies 0.12 eV below r²SCAN+rVV10's, and its conduction-band bottom 0.07 eV above r²SCAN+rVV10's, whose gap is 0.60 eV with the supercell's settings. These values leave out spin–orbit coupling, which narrows the ground state's gap by 0.31 eV. Unless it is said below, a deep level stays put while those edges move, so its depth changes by that edge's shift.", "The level (+2/0) takes more than one electron at once, but there the charge +1 lies 0.02 eV higher, so near that a negative U isn't shown.", "At a charge of 0, its 3 nearest Te (at first 2.85 Å away) move by up to 0.1 Å outwards and 0.3 Å inwards. At a charge of +2, its 3 nearest Te (at first 2.85 Å away) move about 0.1 Å outwards.", "These energies put the crystal 47 meV per atom above its competing phases of other formulas, so it is taken as level with them, which narrows the chemical potentials' range or fixes them.", "At a charge of 0 the defect can capture a hole from the valence-band top, which frees 0.57 eV. The atoms then move, by 3.7 amu^½ Å in mass-weighted distance, and give 0.23 eV to phonons, so the emission peaks at 0.35 eV. Of that relaxation, 0.05 eV is the correction for the cell's size, mostly for the ions' polarisation beyond it. The motion and its forces are only those within the cell. By the forces that set off that motion, the phonons' mean energy is 11 meV, and so the Huang–Rhys factor is 21. That makes the band 0.12 eV wide at half its height in the cold, and 0.26 eV at 300 K. The two states' parabolas cross 0.13 eV up, which is the classical barrier to capture without light. Any error in HSE06's gap passes into these energies. This capture is at the level (+1/0), 0.57 eV above the valence-band top and 0.23 eV below the conduction-band bottom. That isn't among the levels above, since the state at a charge of +1 misses being stable by 0.02 eV where it comes nearest. In that state, with one unpaired electron and 62% of the atoms' spin on two Te, its 3 nearest Te (at first 2.85 Å away) move by up to 0.1 Å outwards and 0.2 Å inwards. Stiff modes rule the phonons' mean energy, so the Huang–Rhys factor is a lower bound. In our tests in GaN, this method's emission peaks were 0.15 to 0.9 eV too low.", "The spin isn't settled, since with two unpaired electrons the charge of 0 lies only about 0.14 eV higher than with none.", "These further numbers aren't settled. A state at a charge of −3 isn't counted, since a carrier is too loosely held for this method to be trusted on its energy. If it is counted, then by r²SCAN+rVV10's own states, at +2, +1, 0, −1, −2 and −3, (0/−3) lies 0.06 eV below the conduction-band bottom. A carrier in a wide orbital is counted from its band edge there, and moves with it from r²SCAN to HSE06. The energy of so spread an electron depends on the cell. At its one k-point, the perfect crystal's lowest empty level lies 0.41 eV above the conduction-band bottom.", "With the Fermi level less than 0.13 eV above the valence-band top its energy is below zero, so it would form until it had pushed the Fermi level back.", "The remaining notes are on the crystal's structure and ground state.", "The crystal's relaxation began in space group Cmc2_1 with 6 atoms in the primitive cell, and ended within 0.03 Å of the higher symmetry of space group P6_3mc.", "The crystal lies 56 meV per atom above another structure of this formula, one from our own calculations in space group C2, whose strongest bonds, judged by their lengths, form chains."]}, "run_times": {"this_property": ["Our DFT code, r²SCAN single point, 2 runs (6 atoms): 11 s (48 k-points) and 18 s (243 k-points) on 4 vCPUs (AMD EPYC).", "Our DFT code, r²SCAN single point with band energies, 4 runs (6 atoms, 128 k-points): from 14 s (bands at 10 k-points) to 35 s (bands at 147 k-points) on 4 vCPUs (AMD EPYC), summing to 93 s.", "Our DFT code, HSE06 single point with band energies (6 atoms, 96 k-points, bands at 9 k-points): 2.6 min on 16 vCPUs (AMD EPYC).", "Our DFT code, r²SCAN single point with band energies (6 atoms, 96 k-points, bands at 4 k-points): 12 s on 4 vCPUs (AMD EPYC).", "Our DFT code, r²SCAN DFPT Γ-point phonons, permittivity and Born charges with their ground state (6 atoms, 243 k-points, 784-point k-mesh for the density and further k-points of its own for the field's response): 1.7 min on 16 vCPUs (AMD EPYC).", "pydefect, finite-size charge corrections, 28 runs: 2 to 4 s each on 4 vCPUs (AMD EPYC), summing to 77 s.", "Its runs, timed or not, include those on the perfect crystal, and any on an element, but not those behind its hull of competing phases."]}}